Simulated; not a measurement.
{"formula": "V12IrAl3", "space_group": "Pmmm", "property": "a calculation that gave no result", "of": {"calculation": "magnetocrystalline anisotropy", "settings": {"functional": "r2SCAN", "self-consistent": false}}, "method": {"name": "magnetocrystalline anisotropy, for the crystal as relaxed in r²SCAN", "program": "dft"}, "caution": "The crystal's structure or ground state is in some doubt; see the notes after the results.", "structure": {"cell": {"a": 4.769, "b": 4.752, "c": 9.585}, "sites": [["V", "2m", 0, 0.2517, 0], ["V", "2n", 0, 0.2439, 0.5], ["V", "2s", 0.5, 0, 0.1187], ["V", "2s", 0.5, 0, 0.3685], ["V", "4x", 0.2548, 0.5, 0.2471], ["Ir", "1f", 0.5, 0.5, 0], ["Al", "1h", 0.5, 0.5, 0.5], ["Al", "2q", 0, 0, 0.2501]], "relaxed_in": "r²SCAN", "starting_structure": "a calculated one from the Alexandria database"}, "ground_state": {"method": "r²SCAN", "program": "dft", "energy_above_hull_meV_per_atom": 66, "magnetic_order": "antiferromagnetic", "kind_of_order_is_decided_in_this_method": false}, "notes_on_the_results": {"notes": ["The anisotropy is not settled, since the spins' response to spin–orbit coupling comes out unstable. An unstable response may be the method's fault, or the calculated collinear order may be no minimum.", "The remaining notes are on the crystal's structure and ground state.", "The magnetic order is undecided, since the lowest states are too close to rank with confidence. DFT often gives a metal weak moments that the real one lacks, so this one's may not be real."]}, "run_times": {"this_calculation": ["r²SCAN single point with force-theorem magnetic anisotropy, stopped by an error, 3 runs (16 atoms, 160 k-points, spin-polarised): 1.9 to 4.8 min each on 16 vCPUs, summing to 8.9 min."]}}